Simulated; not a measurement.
{"formula": "CsAuTe", "space_group": "Pmma", "property": "dielectric response", "method": {"name": "r²SCAN perturbation theory for the field, and r²SCAN+rVV10 finite displacements for the vibrations, at 0 K", "program": "dft", "known_error": "In our tests against measurements, in r²SCAN, electronic permittivities over 5, in transition metals' compounds, were typically 16% too high (12 crystals), and static ones under 20 in those compounds were 13% off (10, mostly measured at room temperature)."}, "notes": ["In our tests on crystals that have gaps under 1.5 eV and no Pb or Bi, the electronic permittivity was up to 40% off.", "The indices and the reflectance, at normal incidence, hold well below the gap and above the vibrations, and the polarisability is by Clausius and Mossotti's relation. A single permittivity is a mean over directions, and the single index and the reflectance follow from the mean electronic permittivity. The principal indices are listed lowest first, and the birefringence is their spread.", "Tensors have x along a and y in the plane of a and b, and a Born tensor is that of the atom at its site's listed position, with a row for each direction of the field.", "The listed frequencies are harmonic, at Γ and transverse, with each degenerate set given once. Stability away from Γ wasn't calculated.", "The values leave out spin–orbit coupling.", "The remaining notes are on the crystal's structure and ground state.", "The gap in r²SCAN+rVV10 is typically 20 to 30% too narrow, by our tests.", "With spin–orbit coupling a gap in r²SCAN+rVV10 is usually too narrow, so it needn't be nearer the real one than the gap without."], "caution": "Some of these results are doubtful; see the notes after them.", "structure": {"cell": {"a": 6.051, "b": 5.32, "c": 7.247}, "sites": [["Cs", "2e", 0.25, 0, 0.2882], ["Au", "2b", 0, 0.5, 0], ["Te", "2f", 0.25, 0.5, 0.7054]], "relaxed_in": "r²SCAN+rVV10", "starting_structure": "a measured one from the Crystallography Open Database"}, "values": {"static_permittivity": 8.24, "electronic_permittivity": 5.55, "ionic_permittivity": 2.69, "refractive_index": 2.36, "principal_refractive_indices": [1.922, 2.419, 2.666], "birefringence": 0.745, "reflectance_below_the_gap": 0.163, "electronic_polarisability_Å3_per_formula_unit": 16.8, "static_permittivity_tensor": [[9.15, 0, 0], [0, 5.46, 0], [0, 0, 10.1]], "electronic_permittivity_tensor": [[7.11, 0, 0], [0, 3.69, 0], [0, 0, 5.85]], "born_charges_e": [{"site": "Cs", "mean": 1.27, "tensor": [[1.13, 0, 0], [0, 1.44, 0], [0, 0, 1.23]]}, {"site": "Au", "mean": 0.25, "tensor": [[0.53, 0, -1.37], [0, -0.53, 0], [-0.46, 0, 0.77]]}, {"site": "Te", "mean": -1.52, "tensor": [[-1.66, 0, 0], [0, -0.91, 0], [0, 0, -2.0]]}], "infrared_active_frequencies_cm-1": [45, 54, 56, 61, 67, 77, 167, 199], "permittivity_that_each_adds": [1.31, 0.51, 0.02, 0.01, 0.15, 0.43, 0.16, 0.1], "other_optical_frequencies_cm-1": [40, 52, 54, 55, 61, 120, 160], "highest_polar_longitudinal_frequency_cm-1": 205}, "ground_state": {"method": "r²SCAN+rVV10", "program": "dft", "energy_above_hull_meV_per_atom": 0, "magnetic_order": "none"}, "notes_on_the_results": {"notes": ["The least direct gap is only 1.39 eV in r²SCAN+rVV10, whose gaps are usually too narrow, so the electronic permittivity and the figures that grow with it may be too large. In our tests r²SCAN's ε∞ was 7% above measurement in GaAs, but 29% in Cu₂O, whose band edge has d states.", "Of the 2.69 that the ions add to the mean permittivity, 1.31 comes from the vibration at 45 cm⁻¹ (kinetic energy 52% Cs, 25% Au and 24% Te), 0.51 from that at 54 cm⁻¹ (69% Cs and 25% Au) and 0.43 from that at 77 cm⁻¹ (60% Te and 39% Cs). The polar vibrations' mean frequency, weighted by what each adds and taken over inverse squares, is 53 cm⁻¹.", "The lowest optical vibration's kinetic energy is 84% Te and 16% Cs, and the highest one's 54% Au and 46% Te.", "The structure's symmetry forbids piezoelectricity.", "The remaining notes are on the crystal's structure and ground state.", "Learned potentials relaxed some other structures of this formula and put them higher, and DFT didn't calculate them, so one may still be lower."]}, "run_times": {"this_property": ["r²SCAN+rVV10 finite-difference Γ-point phonons with their ground state (6 atoms, 96 k-points): 46 s on 16 vCPUs (AMD EPYC).", "r²SCAN DFPT permittivity and Born charges with their ground state (6 atoms, 96 k-points, further k-points of its own for the field's response): 34 s on 16 vCPUs (AMD EPYC).", "Together these used 21 vCPU-minutes."]}}